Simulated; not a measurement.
{"formula": "Ba2ScGaSe5", "space_group": "Cmc2_1", "property": "refractive index and optical absorption", "method": {"name": "r²SCAN+rVV10 by independent particles, moved to HSE06's gap, without excitons, local fields, phonons or spin–orbit coupling", "program": "dft", "known_error": "In our tests on 54 crystals with direct gaps over 1.2 eV, it missed the refractive index measured below the gap by 3% on average, while Abbe numbers were about a quarter too high, and absorption near the edge was often only half the measured."}, "notes": ["The onsets share the error of HSE06's gap. In our tests on 150 semiconductors to which it gave 1 to 4 eV, HSE06 missed the measured gap by 0.3 eV on average, and was up to about 1 eV too narrow in ionic ones.", "The remaining notes are on the crystal's structure and ground state.", "The gap in r²SCAN+rVV10 is typically 20 to 30% too narrow, by our tests."], "caution": "Some of these results are doubtful; see the notes after them.", "values": {"refractive_index_at_long_wavelengths": 2.5, "electronic_permittivity": 6.23, "refractive_index_at_589_nm": 2.75, "refractive_index_at_589_nm_by_polarisation": {"along a": 2.83, "along b": 2.7, "along c": 2.73}, "birefringence_at_long_wavelengths": 0.081, "birefringence_at_589_nm": 0.124, "abbe_number": null, "onset_of_direct_absorption_at_1_per_μm_eV": 2.18, "onset_above_band_gap_eV": 0.12, "onset_of_direct_absorption_at_10_per_μm_eV": 3.31, "direct_absorption_at_589_nm_per_μm": 0.35, "efficiency_of_an_ideal_solar_cell_0.5_μm_thick_by_direct_absorption_percent": 17.6}, "structure": {"cell": {"a": 4.107, "b": 18.608, "c": 13.159}, "sites": [["Ba", "4a", 0, 0.1216, 0], ["Ba", "4a", 0, 0.131, 0.3673], ["Sc", "4a", 0, 0.2073, 0.6631], ["Ga", "4a", 0, 0.4395, 0.2556], ["Se", "4a", 0, 0.05, 0.6501], ["Se", "4a", 0, 0.296, 0.0307], ["Se", "4a", 0, 0.3122, 0.3079], ["Se", "4a", 0, 0.3459, 0.6813], ["Se", "4a", 0, 0.5008, 0.4118]], "relaxed_in": "r²SCAN+rVV10", "starting_structure": "a calculated one from the Alexandria database"}, "ground_state": {"method": "r²SCAN+rVV10", "program": "dft", "energy_above_hull_meV_per_atom": 4, "magnetic_order": "none"}, "notes_on_the_results": {"notes": ["Every transition is moved up by 0.50 eV, which makes the least direct gap 2.06 eV, as in HSE06. That is also its band gap.", "The transition across r²SCAN+rVV10's least direct gap, at Γ, is weak: its Kane energy 2|p|²/m is 0.73 eV, as a mean over polarisations (0.00 along a, 2.2 along b and 0.00 along c). The first transition at that point whose mean Kane energy is 1 eV or more lies 1.32 eV higher.", "The polarisations' onsets lie close together: their spread, from where one reaches 1 per μm to where all do, is 0.07 eV.", "Up to 9 eV, the mean ε₂, smoothed, has a peak of 9.2 at 6.7 eV.", "Light of 589 nm lies above the direct gap, so the index there is the real part of a complex one, which we haven't tested and which can change fast with the wavelength. The mean index rises by 0.1821 from 656 to 486 nm, for an Abbe number of 9.6, which doesn't count, since the crystal absorbs at or near those wavelengths.", "Sunlight (AM1.5G) offers 13.2 mA/cm² above the band gap of 2.06 eV, of which a film 500 nm thick on a mirror, with no reflection at its front, absorbs 10.9. With only the radiative loss of a perfect absorber with that gap, a film's efficiency would be 17.6%.", "Spin–orbit coupling, which is left out, narrows the least direct gap by 0.12 eV, and may move the onsets by as much."]}, "run_times": {"this_property": ["HSE06 single point with band energies (18 atoms, 20 k-points, bands at 2 k-points): 63 s on 16 vCPUs (AMD EPYC).", "r²SCAN+rVV10 single point with independent-particle optics, 2 runs (18 atoms, 40 k-points): 1.7 min (1 k-point for the optics, 63 empty bands) and 26 min (120 empty bands) on 4 vCPUs (AMD EPYC).", "Together these used 2.2 vCPU-hours."]}}